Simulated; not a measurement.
{"step": "OH* → H* + O*", "covered_by": "O*, 9 in the cell, or 8.9 a nm²", "face": "RhAl(110)", "about": "Part of a network of reactions for the thermal atomic layer deposition of RhAl on itself. The slab was cut from the crystal at rev-vdW-DF2's lattice (a = 2.990 Å), and is 6.4 Å thick, with its lowest 50% of atoms held and Al and Rh outermost. In rev-vdW-DF2 it had the lowest surface energy of 8 endings of 5 low-index faces that aren't polar, each in its smallest cell, at chemical potentials midway between those of the film's equilibria with its two neighbouring solids. In rev-vdW-DF2's tests of this slab with Cl, CO and an adatom, a finer k-mesh than the energies' moved an energy of adsorption by up to 0.04 eV (2.3%), a wider cell (where the site was the same) by 0.009 eV (0.5%), and more held layers by 0.06 eV (3.7%), where the percentages are of those energies' mean size.", "method": "Plane-wave PAW DFT in our DFT code. rev-vdW-DF2 made the structures and vibrations, from starts that learned potentials proposed, and r²SCAN+rVV10, optB88-vdW and RPBE are single points on those structures. optB88-vdW is close kin to rev-vdW-DF2, so their agreement shows little. RPBE has no dispersion, so it binds large fragments too weakly, to the slab and to each other. A star marks what is adsorbed. Energies are electronic, with no zero-point energy unless they say so. PET-MAD ran with D3 dispersion. The slab is Al32Rh32, with its lowest 32 atoms held, in a cell of 1.01 nm² by 22.5 Å, with a dipole correction. Its k-mesh is 2×2 shifted for structures and 3×3 for energies, which are extrapolated from a Gaussian smearing of 0.2 eV. Each energy had a search for lower electronic states. rev-vdW-DF2's also tested for a magnet, and the other methods have spin only where it found one. In a bond or a structure the slab's atoms are marked (s) and the layer's (l), and z is from the slab's highest atom under the layer alone. Atoms count as bonded within 1.22 times the sum of their covalent radii plus 0.1 Å, and hollows of different stacking aren't told apart. Wavenumbers are with the slab held still, so by the reduced mass the stretch of a bond to one of its atoms is too low, by up to about half where that atom is much the lighter. The layer is held still too, so the stretch of a heavy atom's bond to one of its light atoms can be several times too low. The layer's copies are spectators, and whatever the equation names is added to them. Every structure has that same count, which stay whole on the slab but are arranged anew, and its energy is taken against the layer alone, as its own search arranged it, which needn't be the lowest way. What is added can squeeze the spectators into the rest of a small cell, which can cost more than on a wide face at this coverage. Only a metal atom that is added, bare or in a complex, may bond to spectators, and not if one of its ligands is their like. Any other bond to one counts as another species, and so as another step. Whether such a layer would form, or last at a process's temperature, isn't tested here. Each reactant and product is at its lowest found, in a cell of its own with the whole layer.", "the_layer_alone_in_rev-vdW-DF2": {"copies_by_their_bonds": {"O to 2 Al and 1 Rh": 8, "O to 2 Al": 1}, "it_rebuilds_the_face": "It moves atoms of the slab by up to about 1.4 Å."}, "search": "The learned potential PET-MAD began 18 scans and 40 guesses with the bonds half made, tried tops in 112 further arrangements of the spectators, and refined the lowest. DFT tried 2 of its lowest paths, and a lower one may exist. Moves between sites, of the spectators too, are taken to be faster than the step.", "known_errors": ["Against 15 barriers of small molecules on Ru, Rh, Ir and NiAl, derived from measurements (three are those of functionals that match molecular beams, one of them RPBE), the mean absolute error was 0.41 eV (46% of the mean size) in rev-vdW-DF2, 0.50 (55%) in r²SCAN+rVV10, 0.35 (39%) in optB88-vdW and 0.16 (18%) in RPBE. On average rev-vdW-DF2 put the 7 from the gas 0.56 eV (77%) too low, the 5 splittings on the surface 0.29 eV (31%) too low and the 3 recombinations 0.28 eV (22%) too high. In rev-vdW-DF2, 29 differences between them of over 0.2 eV (0.87 on average) were 58% off, and 86% had the right sign. So rev-vdW-DF2 missed our pass mark (0.2 eV and 25%, with differences under 50% off and 85% right in sign). RPBE met it. Trends between faces are barely tested. No measured case had a halogen, a precursor or a large ligand, or was on Mo or a silicide.", "That check is of clean faces. Among spectators only two values were checked, water's binding among O on Ru and CO's barrier to burning among O on Rh (with 0.44 of a layer, against the measured 0.5), and the mean absolute error was 0.18 eV (20% of the mean size) in rev-vdW-DF2, 0.33 (37%) in r²SCAN+rVV10, 0.18 (21%) in optB88-vdW and 0.27 (30%) in RPBE. These are too few for a pass.", "A lower arrangement may exist. A fragment that is no step's reactant has seldom had such a start.", "Of 161 random states and tops on covered faces, a search twice as long from another seed found one lower by over 0.1 eV for 29 (18%), by 1.12 eV at most, and only a higher one for 25. It found one for 1 of the 2 that had none.", "In 14 random cases with no spin in the narrower cells, VASP's r²SCAN+rVV10 gave the saddles' heights over their two ends within 0.008 eV of this program's on average (1.0% of their mean size), and 0.04 eV at worst."], "outcome": "The top is a saddle that was converged on DFT's forces, with a negative curvature along its mode. DFT relaxations from its two sides gave the structures before and after it. Those could stop at 0.05 eV/Å, so either may be a shelf and no true minimum.", "top_above_the_reactants_eV": {"covered": {"rev-vdW-DF2": 1.6, "r²SCAN+rVV10": 1.87, "optB88-vdW": 1.33, "RPBE": 1.78, "range": "0.54 eV, 33% of their mean size (0.54 eV without RPBE)"}, "clean": {"rev-vdW-DF2": 0.84, "r²SCAN+rVV10": 0.89, "optB88-vdW": 0.85, "RPBE": 0.87}}, "top_above_the_products_eV": {"covered": {"rev-vdW-DF2": 1.07, "r²SCAN+rVV10": 1.3, "optB88-vdW": 1.11, "RPBE": 1.04, "range": "0.26 eV, 23% of their mean size (0.23 eV without RPBE)"}, "clean": {"rev-vdW-DF2": 1.21, "r²SCAN+rVV10": 1.32, "optB88-vdW": 1.25, "RPBE": 1.19}}, "reaction_energy_eV": {"covered": {"rev-vdW-DF2": 0.53, "r²SCAN+rVV10": 0.57, "optB88-vdW": 0.22, "RPBE": 0.75, "range": "0.53 eV, 102% of their mean size (0.35 eV without RPBE)", "signs": "agree"}, "clean": {"rev-vdW-DF2": -0.38, "r²SCAN+rVV10": -0.43, "optB88-vdW": -0.4, "RPBE": -0.31}}, "rise_of_the_top_from_the_clean_face_eV": {"rev-vdW-DF2": 0.45, "r²SCAN+rVV10": 0.46, "optB88-vdW": 0.16, "RPBE": 0.46, "range": "0.30 eV, 78% of their mean size (0.30 eV without RPBE)", "signs": "agree"}, "rates": {"about": "By transition-state theory, at kT/h over the highest in free energy of the top and the two sides, with no tunnelling, diffusion or count of equivalent paths. Where two fragments meet, a constant is per site, and is to be multiplied by both coverages. The adsorbate's atoms vibrate harmonically on a rigid slab, with imaginary modes and those under 50 cm⁻¹ raised to that, which understates the entropy of what is loosely bound. They leave out the layer's own vibrations and the entropy of its arrangements.", "°C": [200, 300, 400], "forward": {"rev-vdW-DF2_zero_point_change_to_the_top_eV": -0.15, "rev-vdW-DF2_prefactor_over_the_top_at_300_°C_per_s": "1.7e+12", "log10_rate_constant_per_s": {"rev-vdW-DF2": [-3.2, -0.5, 1.4], "r²SCAN+rVV10": [-6.1, -2.9, -0.6], "optB88-vdW": [-0.3, 1.9, 3.4], "RPBE": [-5.1, -2.1, 0.1], "range": [5.8, 4.8, 4.0], "range_without_RPBE": [5.8, 4.8, 4.0]}}, "backward": {"rev-vdW-DF2_zero_point_change_to_the_top_eV": -0.08, "rev-vdW-DF2_prefactor_over_the_top_at_300_°C_per_s": "1.7e+13", "log10_rate_constant_per_s": {"rev-vdW-DF2": [2.6, 4.6, 5.9], "r²SCAN+rVV10": [0.2, 2.6, 4.2], "optB88-vdW": [2.2, 4.2, 5.6], "RPBE": [3.0, 4.9, 6.2], "range": [2.8, 2.3, 2.0], "range_without_RPBE": [2.4, 2.0, 1.7]}}}, "in_rev-vdW-DF2": {"apart": {"OH*": "O to 1 Al", "H*": "H to 1 Al and 2 Rh", "O*": "O to 2 Al and 1 Rh"}, "along_the_path": {"before": {"eV_against_the_top_on_the_structures_mesh": -0.94, "parting_O1–H2_Å": 0.98, "bonded": "O to 2 Al"}, "top": {"eV_against_the_top_on_the_structures_mesh": 0.0, "parting_O1–H2_Å": 1.3, "bonded": "O to 2 Al; H to 1 Rh"}, "after": {"eV_against_the_top_on_the_structures_mesh": -0.83, "parting_O1–H2_Å": 2.53, "bonded": "O to 2 Al; H to 2 Rh"}}, "at_the_top": {"bonds_to_the_slab_Å": {"O1–Al(s)": [1.78, 1.88], "H2–Rh(s)": [1.76]}, "bader_charge_e": -1.19, "bader_charges_e": {"O1": -1.42, "H2": 0.23}, "work_function_eV": {"the_layer_alone": 5.78, "with_it": 5.44}, "wavenumbers_cm-1": "1070i 228 279 601 765 1182", "to_the_nearest_spectators_Å": ["O1–O(l) 2.98", "O1–O(l) 3.03", "O1–O(l) 3.06"], "structure_Å": "O1 0.00 0.00 -0.14; H2 -0.66 0.00 -1.26; Al(s) 1.00 1.31 -1.05; Al(s) -0.08 -1.74 0.26; Rh(s) -1.81 1.31 -1.51; O(l) -1.59 -2.52 -0.17; O(l) 1.35 2.71 0.02; O(l) 1.11 -2.50 1.22"}}, "notes_on_the_results": {"doubts": ["OH*, with the layer, moves an atom of the slab by about 1.95 Å, so it doesn't simply lie on the face as that was cut.", "H*, with the layer, moves an atom of the slab by about 1.43 Å, so it doesn't simply lie on the face as that was cut.", "O*, with the layer, moves an atom of the slab by about 1.49 Å, so it doesn't simply lie on the face as that was cut.", "The top, with the layer, moves an atom of the slab by about 1.79 Å, so it doesn't simply lie on the face as that was cut."]}, "run_times": ["a search for a fragment's layers with the learned potential PET-MAD (82 atoms): 1,553 s on 16 vCPUs (AMD EPYC).", "anneals by molecular dynamics, and relaxations with a learned potential, and not DFT (73 atoms): 100 s on one shared H100.", "relaxations with a learned potential, and not DFT (73 atoms): 2 s on one shared H100.", "rev-vdW-DF2 relaxation of a slab in our DFT code, 5 runs (73 atoms): 47 to 226 s each on 16 vCPUs (AMD EPYC, Intel Xeon).", "rev-vdW-DF2 single point on a slab in our DFT code, with a search for lower electronic states, 3 runs (73 to 75 atoms): 23 to 289 s each on 16 vCPUs (AMD EPYC, Intel Xeon).", "a search for a fragment's poses with the learned potential PET-MAD (66 atoms): 44 s on 16 vCPUs (AMD EPYC).", "a search for a step's saddles with the learned potential PET-MAD, 2 runs (66 to 75 atoms): 876 to 1,051 s each on 16 vCPUs (AMD EPYC, Intel Xeon).", "a search for a fragment's poses among spectators with the learned potential PET-MAD (75 atoms): 439 s on 16 vCPUs (Intel Xeon).", "rev-vdW-DF2 search for a saddle and its ends in our DFT code, with the learned potential PET-MAD choosing the steps (75 atoms): 653 s on 16 vCPUs (AMD EPYC).", "r²SCAN+rVV10 single point on a slab in our DFT code, with a search for lower electronic states, 2 runs (73 to 75 atoms): 74 to 96 s each on 16 vCPUs (AMD EPYC).", "optB88-vdW single point on a slab in our DFT code, with a search for lower electronic states, 2 runs (73 to 75 atoms): 36 to 40 s each on 16 vCPUs (AMD EPYC).", "RPBE single point on a slab in our DFT code, with a search for lower electronic states, 2 runs (73 to 75 atoms): 22 to 30 s each on 16 vCPUs (AMD EPYC, Intel Xeon).", "rev-vdW-DF2 force constants of an adsorbate by finite differences in our DFT code (75 atoms): 196 s on 16 vCPUs (AMD EPYC)."]}